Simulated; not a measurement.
{"formula": "CaY3Ir8", "space_group": "R3m", "property": "Bader charges", "method": {"name": "r²SCAN, with Bader's analysis of the density", "program": "our DFT code", "known_error": "In our tests on over 100 crystals, our DFT code's and VASP's mean charges of an element differed by 0.01 e in the median, and by about 0.3 e at most, in perchlorates, where our DFT code's match a calculation with all the electrons."}, "notes": ["A Bader charge is not an oxidation state: in a salt it's usually smaller, and in an alloy it also counts how the atoms share the space.", "Our own script averages the atoms' charges, and gives any maximum of the density on a bond between two like atoms of a non-metal or metalloid to those atoms.", "Electrons between the atoms, as in an electride, count as an atom's unless the density has a maximum there.", "The values leave out spin–orbit coupling."], "structure": {"cell": {"a": 5.328, "c": 26.112}, "sites": [["Ca", "3a", 0, 0, 0], ["Y", "3a", 0, 0, 0.1237], ["Y", "3a", 0, 0, 0.5009], ["Y", "3a", 0, 0, 0.6272], ["Ir", "3a", 0, 0, 0.3131], ["Ir", "3a", 0, 0, 0.8129], ["Ir", "9b", 0.1661, 0.8339, 0.3968], ["Ir", "9b", 0.1671, 0.8329, 0.8958]], "relaxed_in": "r²SCAN", "starting_structure": "a calculated one from the Alexandria database"}, "values": {"mean_charges_e": {"Ca": 1.35, "Y": 1.75, "Ir": -0.83}, "mean_basin_volumes_Å3": {"Ca": 11.9, "Y": 14.0, "Ir": 20.0}}, "ground_state": {"method": "r²SCAN", "program": "our DFT code", "energy_above_hull_meV_per_atom": 0, "magnetic_order": "none"}, "run_times": {"this_property": ["Our DFT code, r²SCAN single point with Bader charges (12 atoms, 500 k-points): 54 s on 4 vCPUs (AMD EPYC)."]}}